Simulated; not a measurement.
{"material": "amorphous SiO₂/largely crystalline HfO₂ with an oxide layer of 75% V and 25% Ti", "family": "dipole layers between amorphous silica and largely crystalline hafnia", "design": {"dopant": "V", "codopant": "Ti", "share": 25}, "added_cations_1e14_per_cm2": {"Ti": 1.81, "V": 5.44}, "method": "Learned potentials made this structure. NEP89 quenched the two films, and PET-MAD relaxed them, and then, with every mass set to 25 u, melted the middle of the stack at 5000 K, held it at 3200 K for 4.5 ps, cooled it to 1400 K in 9 ps and then to 100 K, and relaxed it. r²SCAN at 500 eV (PAW, Γ point, dipole correction) then relaxed it for up to 12 steps, towards 0.12 eV/Å. Atoms tagged 0 stayed where the potentials put them, and those tagged 2 moved as one body. The undoped stacks' and crystalline oxides' values were calculated beforehand in the DFT code, with the same PAW files. A threshold shift is the vacuum step of a blank, which is the same stack with a layer of HfO₂, less this stack's.", "check_against_measurements": "This method missed its check: for six elements, differences between mean shifts were 0.32 V off, where 0.25 was allowed and predicting no change gives 0.44. That supports a large change's direction, and not its size. The other quantities are unchecked. Measured with Ti alone, in other stacks: about +0.25 V for 1 nm of its oxide (Maeng et al., Applied Physics Letters 96, 082905, 2010). No measured shift was compared for V.", "limits": "There is no silicon channel, gate metal or fixed charge, and the layer was put at the interface by hand. The potentials have no explicit long-range electrostatics. PET-MAD's energies favour large dipoles more than r²SCAN's do, so it probably exaggerates differences between layers. The slab's free faces can set its gap. The melt's height is fixed by an assumed volume for each oxide, which the added thickness mostly repeats.", "note": "This is one small glass. Its step scatters from glass to glass by 0.6 to 1.2 V, depending on the layer, so only the mean of many is a prediction. A state's shares are as the DFT code divides it among the atoms, and another division would give other shares.", "zero_of_the_shifts": "The blank only adds HfO₂ to HfO₂, which should shift nothing, yet its vacuum step lies 0.26 ± 0.05 V from that of the stack with no layer, for an unknown cause. So the zero of these shifts is unsure by about that much, and those from the blank were mostly more negative than the measured ones. This layer's mean shift is negative from the blank and positive from the stack with no layer, so the calculation doesn't show which way it moves a threshold.", "threshold_shift_of_all_cells_V": {"mean": -0.222, "standard_error": 0.061, "cells": 125, "mean_from_the_stack_with_no_layer": 0.061}, "r2SCAN": {"vacuum_step_hafnia_less_silica_eV": -1.602, "slab_gap_eV": 2.824, "highest_filled_state_shares": {"O": 0.95, "Si": 0.0, "Hf": 0.05, "Ti": 0.0, "V": 0.0}, "lowest_empty_state_shares": {"O": 0.25, "Si": 0.01, "Hf": 0.01, "Ti": 0.04, "V": 0.68}, "threshold_shift_V": -0.238, "largest_force_left_eV_per_angstrom": 0.074, "dopants": {"Ti": {"effective_coordination_number": 4.93, "oxygen_bond_angstrom": 1.908, "share_of_its_oxygens_on_Si": 0.0, "share_of_its_oxygens_on_Hf": 0.78}, "V": {"effective_coordination_number": 3.92, "oxygen_bond_angstrom": 1.72, "share_of_its_oxygens_on_Si": 0.26, "share_of_its_oxygens_on_Hf": 0.48}}, "Si_O_Si_bridges": 45, "oxygens_on_one_Si": 6, "O_O_bonds": 0}, "structure_from_the_learned_potentials": {"cell_angstrom": [10.5, 10.5, 30.0], "elements": "O Si O Si O O Si Si O Si O Si O O O O Si O O O O Si Si O O O Si O O O O O Si O O O O Si O O O O Si O O Si Si Si O O O Si O O Si O O O O O O Si Si O O O O O Si Si Si Si O Hf O O Hf O O O Hf Hf O O O Hf O Hf O Hf O O Hf O O O O Hf O O O O O Hf Hf O O Hf Hf O O Hf Hf O Hf O O Hf O O O O O O O O Hf O Hf O Hf O O O O O O Hf O O O Hf Hf Hf O Ti O O O O O V O V O O O O O O V O O O V Ti O V O O V", "tags": "001110000111110001010111100110010101011101101011111100110110000000000011112222222112121111212222121111112121222222222121111222211122121211112111111111111111111111111111111", "positions_angstrom": [[10.264, 2.8, 5.507], [2.263, 7.018, 7.052], [4.199, 5.784, 12.625], [6.711, 0.384, 12.399], [4.161, 7.482, 10.675], [3.798, 2.827, 8.297], [10.419, 5.594, 7.547], [8.931, 3.667, 6.016], [3.517, 6.931, 6.049], [4.924, 7.147, 12.087], [6.736, 2.041, 9.713], [3.582, 2.456, 9.899], [7.555, 4.153, 11.466], [4.433, 1.095, 10.07], [2.628, 7.058, 8.632], [5.298, 7.05, 7.872], [6.586, 6.3, 8.465], [9.397, 0.629, 14.363], [7.691, 7.498, 8.53], [8.722, 6.396, 10.645], [1.378, 5.684, 6.868], [0.344, 1.303, 14.512], [4.041, 10.018, 12.962], [9.177, 2.572, 10.052], [0.439, 0.124, 11.0], [4.754, 1.205, 6.355], [3.985, 2.627, 6.692], [6.585, 10.191, 10.897], [1.206, 1.32, 13.145], [5.816, 10.239, 8.326], [1.142, 0.468, 6.138], [4.692, 8.528, 12.894], [9.658, 3.0, 8.577], [2.855, 10.273, 11.918], [2.437, 2.69, 6.144], [2.377, 3.981, 12.983], [10.167, 6.987, 8.324], [7.313, 5.717, 11.118], [3.988, 3.746, 10.824], [5.151, 0.686, 12.756], [7.506, 3.908, 5.23], [1.507, 8.246, 10.582], [5.927, 0.606, 9.703], [3.308, 9.922, 7.448], [9.44, 3.843, 18.595], [5.055, 7.336, 6.285], [0.53, 9.395, 9.976], [9.036, 7.42, 9.411], [6.287, 5.634, 9.872], [7.626, 1.71, 12.154], [9.507, 8.853, 9.93], [3.199, 4.782, 11.819], [1.452, 8.335, 6.544], [1.031, 9.946, 8.544], [2.633, 7.146, 10.217], [2.156, 2.022, 10.604], [5.306, 8.948, 6.062], [2.231, 5.725, 10.908], [6.515, 6.737, 12.112], [5.923, 6.235, 5.42], [10.247, 4.506, 8.73], [1.723, 9.815, 7.122], [6.281, 4.722, 5.991], [6.855, 5.044, 7.48], [4.933, 3.802, 6.063], [8.547, 2.899, 7.399], [9.44, 5.187, 6.326], [0.447, 2.175, 7.992], [0.943, 2.064, 6.423], [4.836, 10.209, 7.02], [1.689, 0.873, 11.669], [7.756, 2.654, 10.844], [0.017, 6.377, 16.688], [8.963, 5.902, 17.94], [0.755, 6.428, 24.707], [0.75, 8.87, 24.768], [9.504, 2.482, 24.346], [2.5, 6.478, 22.748], [4.25, 6.427, 24.705], [2.501, 1.23, 22.764], [2.5, 7.724, 24.337], [2.594, 1.876, 20.758], [4.657, 3.664, 17.021], [9.501, 9.202, 22.955], [7.638, 4.963, 21.155], [6.003, 2.482, 24.346], [3.765, 10.364, 21.08], [4.689, 10.056, 19.31], [5.313, 8.56, 15.633], [2.463, 6.21, 20.519], [5.998, 6.482, 22.747], [8.114, 9.805, 16.51], [0.754, 5.065, 23.23], [2.501, 3.948, 22.949], [7.752, 8.87, 24.77], [0.752, 3.627, 24.765], [9.077, 9.758, 20.292], [9.501, 7.726, 24.338], [8.952, 7.951, 18.551], [4.246, 5.507, 21.146], [0.94, 5.05, 21.191], [3.477, 8.1, 19.616], [2.642, 0.603, 19.099], [9.299, 7.754, 20.724], [4.252, 10.317, 23.246], [0.892, 0.13, 21.12], [9.504, 6.478, 22.751], [9.612, 4.157, 20.639], [7.753, 10.318, 23.248], [6.003, 3.953, 22.951], [7.753, 1.185, 24.723], [2.502, 2.48, 24.346], [0.752, 10.317, 23.247], [9.505, 3.948, 22.947], [7.755, 5.064, 23.228], [0.755, 1.183, 24.723], [4.25, 8.868, 24.766], [9.733, 1.166, 20.197], [4.253, 1.182, 24.722], [4.799, 5.993, 18.733], [4.428, 2.582, 21.061], [7.247, 10.132, 13.719], [7.783, 4.552, 16.803], [6.003, 9.206, 22.959], [7.755, 3.627, 24.761], [6.002, 1.234, 22.764], [6.001, 7.724, 24.337], [5.559, 6.167, 16.305], [7.816, 9.587, 18.598], [7.332, 7.774, 20.842], [4.251, 5.064, 23.229], [2.501, 9.203, 22.955], [0.567, 2.623, 20.688], [9.502, 1.229, 22.765], [0.954, 7.741, 20.745], [7.75, 6.43, 24.701], [6.476, 0.103, 20.15], [1.892, 9.306, 19.986], [1.856, 5.73, 18.613], [5.993, 8.701, 18.437], [4.251, 3.625, 24.762], [6.231, 2.091, 20.436], [4.577, 7.532, 17.393], [6.164, 6.208, 20.502], [0.333, 5.449, 13.942], [8.09, 2.861, 17.713], [0.944, 0.433, 15.77], [5.016, 1.467, 18.662], [0.344, 1.407, 18.271], [2.084, 4.689, 15.883], [9.634, 5.995, 19.818], [3.783, 2.512, 17.874], [1.09, 9.413, 18.135], [1.271, 4.26, 14.349], [3.859, 9.656, 17.378], [2.843, 3.214, 19.073], [2.85, 1.613, 16.769], [7.967, 1.952, 16.03], [8.379, 1.108, 18.548], [5.869, 0.63, 15.785], [4.615, 10.031, 15.811], [3.479, 10.204, 14.478], [8.301, 2.442, 20.829], [7.142, 6.007, 18.724], [1.65, 6.022, 16.956], [5.974, 4.976, 17.509], [6.68, 3.299, 18.794], [7.86, 0.412, 15.276], [2.7, 7.281, 16.597], [0.254, 2.893, 14.859], [1.431, 0.482, 17.462]]}, "structure_after_r2SCAN": {"cell_angstrom": [10.5, 10.5, 30.0], "elements": "O Si O Si O O Si Si O Si O Si O O O O Si O O O O Si Si O O O Si O O O O O Si O O O O Si O O O O Si O O Si Si Si O O O Si O O Si O O O O O O Si Si O O O O O Si Si Si Si O Hf O O Hf O O O Hf Hf O O O Hf O Hf O Hf O O Hf O O O O Hf O O O O O Hf Hf O O Hf Hf O O Hf Hf O Hf O O Hf O O O O O O O O Hf O Hf O Hf O O O O O O Hf O O O Hf Hf Hf O Ti O O O O O V O V O O O O O O V O O O V Ti O V O O V", "tags": "001110000111110001010111100110010101011101101011111100110110000000000011112222222112121111212222121111112121222222222121111222211122121211112111111111111111111111111111111", "positions_angstrom": [[10.264, 2.8, 5.507], [2.263, 7.018, 7.052], [4.284, 5.782, 12.599], [6.88, 0.373, 12.385], [4.196, 7.509, 10.678], [3.798, 2.827, 8.297], [10.419, 5.594, 7.547], [8.931, 3.667, 6.016], [3.517, 6.931, 6.049], [4.986, 7.154, 12.072], [6.788, 2.052, 9.702], [3.646, 2.451, 9.893], [7.596, 4.172, 11.447], [4.511, 1.103, 10.091], [2.628, 7.058, 8.632], [5.298, 7.05, 7.872], [6.586, 6.3, 8.465], [9.72, 0.692, 14.382], [7.691, 7.498, 8.53], [8.755, 6.409, 10.626], [1.378, 5.684, 6.868], [0.666, 1.354, 14.569], [4.17, 10.01, 12.981], [9.22, 2.567, 10.056], [0.536, 0.111, 11.052], [4.754, 1.205, 6.355], [3.985, 2.627, 6.692], [6.712, 10.2, 10.87], [1.438, 1.38, 13.158], [5.816, 10.239, 8.326], [1.142, 0.468, 6.138], [4.768, 8.502, 12.924], [9.658, 3.0, 8.577], [2.981, 10.256, 11.938], [2.437, 2.69, 6.144], [2.498, 3.986, 12.972], [10.167, 6.987, 8.324], [7.355, 5.733, 11.106], [4.06, 3.75, 10.797], [5.321, 0.628, 12.764], [7.506, 3.908, 5.23], [1.54, 8.248, 10.589], [5.995, 0.607, 9.7], [3.308, 9.922, 7.448], [10.054, 4.064, 18.515], [5.055, 7.336, 6.285], [0.565, 9.405, 9.994], [9.047, 7.444, 9.401], [6.304, 5.645, 9.879], [7.709, 1.748, 12.148], [9.537, 8.868, 9.938], [3.284, 4.787, 11.79], [1.452, 8.335, 6.544], [1.031, 9.946, 8.544], [2.671, 7.157, 10.215], [2.234, 1.998, 10.595], [5.306, 8.948, 6.062], [2.296, 5.73, 10.908], [6.578, 6.765, 12.094], [5.923, 6.235, 5.42], [10.247, 4.506, 8.73], [1.723, 9.815, 7.122], [6.281, 4.722, 5.991], [6.855, 5.044, 7.48], [4.933, 3.802, 6.063], [8.547, 2.899, 7.399], [9.44, 5.187, 6.326], [0.447, 2.175, 7.992], [0.943, 2.064, 6.423], [4.836, 10.209, 7.02], [1.813, 0.856, 11.681], [7.801, 2.675, 10.836], [0.629, 6.682, 16.651], [9.574, 6.125, 17.876], [1.41, 6.632, 24.637], [1.405, 9.074, 24.699], [10.16, 2.686, 24.276], [3.156, 6.681, 22.678], [4.906, 6.631, 24.636], [3.157, 1.434, 22.694], [3.156, 7.927, 24.268], [3.2, 2.096, 20.691], [5.238, 3.883, 16.923], [10.156, 9.406, 22.886], [8.279, 5.171, 21.082], [6.659, 2.686, 24.276], [4.403, 10.517, 21.025], [5.304, 10.298, 19.241], [5.755, 8.795, 15.544], [3.109, 6.406, 20.426], [6.654, 6.685, 22.678], [8.435, 9.982, 16.484], [1.409, 5.268, 23.16], [3.157, 4.152, 22.879], [8.408, 9.074, 24.701], [1.407, 3.83, 24.695], [9.673, 9.983, 20.291], [10.157, 7.93, 24.269], [9.565, 8.186, 18.506], [4.89, 5.711, 21.076], [1.595, 5.255, 21.114], [4.109, 8.265, 19.541], [3.283, 0.804, 19.072], [9.943, 7.972, 20.664], [4.907, 10.52, 23.177], [1.539, 0.355, 21.073], [10.16, 6.682, 22.682], [10.259, 4.375, 20.545], [8.408, 10.522, 23.179], [6.659, 4.156, 22.881], [8.408, 1.388, 24.654], [3.158, 2.684, 24.277], [1.407, 10.52, 23.177], [10.161, 4.152, 22.877], [8.41, 5.268, 23.158], [1.41, 1.387, 24.653], [4.905, 9.072, 24.697], [10.358, 1.367, 20.146], [4.908, 1.386, 24.652], [5.414, 6.168, 18.65], [5.059, 2.756, 20.986], [7.54, 10.196, 13.688], [8.401, 4.757, 16.73], [6.658, 9.41, 22.889], [8.411, 3.831, 24.691], [6.658, 1.438, 22.694], [6.656, 7.928, 24.268], [6.201, 6.43, 16.249], [8.403, 9.797, 18.583], [7.974, 7.979, 20.779], [4.907, 5.268, 23.16], [3.156, 9.407, 22.886], [1.198, 2.833, 20.622], [10.158, 1.433, 22.696], [1.597, 7.943, 20.707], [8.405, 6.634, 24.632], [7.088, 0.343, 20.075], [2.57, 9.504, 20.001], [2.477, 5.921, 18.525], [6.575, 8.915, 18.383], [4.906, 3.829, 24.693], [6.873, 2.324, 20.365], [5.165, 7.746, 17.35], [6.805, 6.413, 20.434], [0.523, 5.469, 14.058], [8.684, 3.069, 17.613], [1.348, 0.523, 15.802], [5.639, 1.694, 18.548], [0.984, 1.623, 18.256], [2.5, 4.836, 15.82], [10.27, 6.215, 19.745], [4.382, 2.706, 17.765], [1.713, 9.601, 18.172], [1.53, 4.317, 14.409], [4.397, 9.85, 17.354], [3.498, 3.417, 19.0], [3.398, 1.769, 16.696], [8.338, 2.094, 16.008], [9.028, 1.309, 18.482], [6.198, 0.882, 15.615], [4.987, 10.232, 15.731], [3.697, 10.255, 14.517], [8.935, 2.654, 20.762], [7.759, 6.222, 18.649], [2.237, 6.229, 16.875], [6.578, 5.195, 17.42], [7.307, 3.526, 18.726], [8.155, 0.557, 15.235], [3.331, 7.441, 16.477], [0.593, 2.931, 14.992], [2.011, 0.649, 17.435]]}, "run_times": ["melt and quench of 2 cells with the learned potential PET-MAD, 64 runs (171 atoms): 2,806 to 5,474 s each on 4 vCPUs (AMD EPYC, Intel Xeon).", "r²SCAN relaxation, 127 runs (171 atoms): 115 to 875 s each on 16 vCPUs (AMD EPYC, Intel Xeon).", "HSE06 single point, 4 runs (171 atoms): 516 to 1,240 s each on 16 vCPUs (AMD EPYC, Intel Xeon)."]}